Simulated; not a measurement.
{"material": "amorphous HfO₂", "defect": "Ce in place of Hf", "method": "These results are calculated by density functional theory, in the hybrid HSE06 unless a key names another functional. The film is modelled by 6 periodic cells, with no surface, which were chosen from 12 for a low energy and a wide gap. First the learned potential PET-MAD-S 1.6 quenched them from the melt at about 70 K/ps, with springs to keep hot anions from pairing. r²SCAN then aged each by keeping whichever of over 100 local disturbances lowered it, and r²SCAN+rVV10 relaxed it to zero stress. Plain r²SCAN then relaxed its atoms once more. Each site is a random Hf atom of a cell. The film only relaxes about the defect, and isn't melted or annealed with it, so an impurity that was there during growth may be bonded otherwise. Our plane-wave PAW DFT code relaxed each charge at fixed volume and spin, first in r²SCAN (500 eV) from distorted starts and from the neighbouring charges' structures, and then in HSE06 (450 eV) from the best of those, at Γ. Spin–orbit coupling and zero-point motion are left out. Charged cells have Kumagai and Oba's correction, and vertical levels that of Gake et al., both in our own code, with the film's dielectric constants from perturbation theory in r²SCAN, at Γ in one to three of its cells.", "known_error": "In our tests, mostly on vacancies, H and main-group guests in oxides and nitrides, a site's thermodynamic level in HSE06 moved by 0.05 eV in VASP at the same structures (root mean square), by 0.2 in a cell four times as large, and by 0.2 with 60% more starts, which moved a mean of six sites by 0.1. Most hardly moved, and a few by 1 eV or more. Those starts moved HSE06's vertical levels by 0.4 eV, and formation energies in both HSE06 and r²SCAN by 0.2, apart from two sites in Si₃N₄. Where we compared them, HSE06's gaps of such cells lay from about 1.5 eV under measured ones (SiO₂ and AlN) to about 1 over (Nb₂O₅), so whether a level near an edge is in a real film's gap isn't settled.", "check_against_measurements": "In HSE06, eleven vertical levels in amorphous oxides were 0.9 eV from measured absorption, photoemission and detrapping energies (root mean square), which misses our bar of 0.6, though an absorption also has the attraction that these leave out. The error in a change was 1.2 eV, against 2.1 for predicting none. HSE06's thermodynamic levels in two silicate glasses failed against redox potentials in melts: under 80% of pairs were in order, and changes were worse than predicting none. A melt compensates each charge and these cells don't, and the errors follow the defect's charge, by about 1 eV for each unit.", "definitions": "A level is the Fermi level at which two relaxed charges are equal in energy, whatever barrier lies between them. A vertical level keeps the atoms of its first charge, and has no attraction between electron and hole. Each method's edges are its own highest filled and lowest empty levels of the same cell with nothing added. They can be tail states, and they and the film's own traps can lie on the miscoordinated atoms that a fast quench leaves. U is the level at which a charge gains an electron less that at which it loses one. It is given only at sites where every carrier is on or beside the defect, and the spin on the Ce changes in both steps with no bond between anions made or broken, so its mean needn't be the difference of the mean levels. A carrier counts as spread if under about half of it lies in a sphere of 15 atoms' volume. So small a cell can't hold a shallow, hydrogen-like state. A state with no unpaired electron is spin-restricted. Each method has its own state of each charge, which is the lowest that it found, except that one with a spread carrier has to be 0.7 eV lower to count, and one with a carrier trapped elsewhere 0.5 eV. Charges that weren't tried can be lower, as the film itself can trap further carriers. A bond is any contact within 0.45 Å of the covalent radii's sum that no third atom bridges at over 80°. Formation energies have the Fermi level at the method's own valence edge, and exchange atoms with fcc Ce and hcp Hf. They leave out what the glass itself gained, where undoing the defect shows a gain. If the Ce held all the change, its formal valence would be the charge plus 4. An atom's spin or share is that in its Voronoi cell.", "charges_tried": ["+1", "0", "−1"], "site": "2 of 6", "place_angstrom": [5.9, 4.32, 7.35], "bonds_of_the_Hf_that_was_there_in_r2scan": "O at 2.04, O at 2.15, O at 2.15, O at 2.15, O at 2.17, O at 2.24, O at 2.38, O at 2.69 Å", "the_host_cells_atoms_by_number_of_bonds_in_r2scan": {"Hf": {"6": 9, "7": 20, "8": 6, "9": 1}, "O": {"2": 1, "3": 37, "4": 32, "5": 2}}, "structure_before_relaxing_made_from_the_r2scan_host": {"lattice_angstrom": [[10.716, 0.198, -0.135], [0.195, 10.856, 0.181], [-0.131, 0.181, 10.721]], "positions_angstrom": {"Hf1": [1.67, 3.96, 5.41], "Hf2": [6.84, 9.04, 3.73], "Hf3": [1.4, 0.49, 5.13], "Hf4": [10.37, 1.7, 2.47], "Hf5": [6.75, 5.89, 2.44], "Hf6": [5.94, 1.47, 8.75], "Hf7": [9.3, 11.17, 10.78], "Hf8": [10.06, 5.91, 7.61], "Hf9": [9.34, 3.9, 4.69], "Hf10": [2.89, 4.46, 9.14], "Hf11": [5.94, 4.17, 10.67], "Hf12": [2.96, 1.64, 7.52], "Hf13": [10.06, 9.2, 4.92], "Hf14": [5.26, 6.97, 9.06], "Hf15": [3.14, 9.58, 9.57], "Hf16": [7.66, 6.71, 5.67], "Hf17": [6.6, 9.41, 0.5], "Hf18": [2.44, 4.19, 1.81], "Hf19": [4.82, 9.37, 6.46], "Hf20": [9.97, 4.2, 0.06], "Hf21": [1.61, 8.99, 2.24], "Hf22": [10.19, 6.52, 2.88], "Hf23": [7.77, 9.19, 8.01], "Hf24": [6.88, 1.93, 2.2], "Hf25": [0.23, 10.12, 8.13], "Hf26": [4.4, 6.13, 4.87], "Hf27": [4.11, 7.13, 1.28], "Hf28": [2.0, 7.46, 6.84], "Hf29": [1.72, 1.21, 0.14], "Hf30": [8.98, 7.84, 10.76], "Hf31": [9.47, 2.66, 7.6], "Hf32": [4.57, 2.64, 4.63], "Hf33": [1.31, 6.86, 10.36], "Hf34": [4.22, 10.75, 2.73], "Hf35": [7.54, 0.67, 5.51], "O36": [5.91, 6.32, 6.53], "O37": [1.08, 9.46, 6.24], "O38": [8.3, 10.36, 4.19], "O39": [10.89, 7.74, 1.1], "O40": [1.42, 5.94, 8.25], "O41": [3.9, 3.96, 0.49], "O42": [8.36, 4.91, 6.44], "O43": [4.77, 8.72, 10.52], "O44": [1.63, 2.27, 1.87], "O45": [2.92, 12.92, 5.52], "O46": [9.86, 4.17, 8.78], "O47": [5.77, 6.01, 0.48], "O48": [3.08, 4.05, 3.8], "O49": [10.38, 2.18, 0.23], "O50": [2.34, 2.45, 9.4], "O51": [8.77, 2.79, 3.06], "O52": [10.02, 6.48, 9.68], "O53": [5.26, 10.09, 4.49], "O54": [4.22, 5.5, 7.98], "O55": [8.57, 6.46, 1.55], "O56": [6.48, 1.84, 4.32], "O57": [3.57, 8.38, 7.98], "O58": [6.67, 10.97, 7.29], "O59": [7.33, 10.84, 9.79], "O60": [0.13, 5.08, 4.43], "O61": [7.0, 8.8, 5.87], "O62": [0.42, 2.4, 4.34], "O63": [8.83, 2.14, 5.75], "O64": [1.35, 4.74, 10.56], "O65": [10.68, 10.97, 4.02], "O66": [6.36, 8.0, 1.96], "O67": [7.37, 2.75, 7.96], "O68": [8.59, 9.35, 1.06], "O69": [3.64, 8.67, 2.54], "O70": [2.53, 3.62, 7.25], "O71": [4.54, 1.8, 2.78], "O72": [8.55, 0.98, 1.52], "O73": [10.65, 4.05, 6.44], "O74": [2.51, 5.83, 5.66], "O75": [3.22, 0.0, 0.67], "O76": [6.55, 5.36, 8.98], "O77": [4.63, 5.95, 2.85], "O78": [8.79, 7.82, 4.11], "O79": [1.26, 8.44, 8.75], "O80": [4.18, 0.38, 8.78], "O81": [0.54, 10.55, 1.32], "O82": [3.32, 10.74, 6.54], "O83": [2.19, -0.24, 3.37], "O84": [8.21, 5.38, 3.88], "O85": [5.37, 4.34, 5.25], "O86": [2.31, 6.24, 1.68], "O87": [6.34, 3.89, 2.11], "O88": [6.27, 7.04, 4.18], "O89": [4.9, 2.24, 6.76], "O90": [5.87, 8.63, 8.04], "O91": [10.81, 4.87, 1.8], "O92": [6.27, 1.91, 0.17], "O93": [0.72, 1.14, 7.0], "O94": [8.09, 4.01, 0.23], "O95": [6.27, 10.57, 2.16], "O96": [10.72, 7.36, 6.23], "O97": [2.37, 8.43, 0.4], "O98": [3.75, 7.97, 5.53], "O99": [9.25, 10.14, 6.7], "O100": [8.51, 7.34, 7.49], "O101": [0.61, 8.02, 3.7], "O102": [9.55, 9.42, 9.36], "O103": [4.92, 3.32, 8.99], "O104": [7.22, 8.08, 9.89], "O105": [3.35, 6.57, 10.04], "O106": [1.63, 10.9, 9.43], "O107": [9.58, 1.03, 8.72], "Ce108": [5.9, 4.32, 7.35]}}, "gap_in_hse06_ev": 5.43, "gap_in_r2scan_ev": 4.33, "levels": [{"charges": "+1/0", "above_valence_edge_in_hse06_ev": 0.71, "below_conduction_edge_in_hse06_ev": 4.72, "above_valence_edge_in_r2scan_ev": 0.04, "notes_on_hse06": ["Here the spin changes on the atoms beside the Ce, and hardly on the Ce itself."]}, {"charges": "0/−1", "above_valence_edge_in_hse06_ev": 3.05, "below_conduction_edge_in_hse06_ev": 2.38, "above_valence_edge_in_r2scan_ev": 2.7}], "vertical_levels": [{"from_charge": "+1", "to_charge": "0", "above_valence_edge_in_hse06_ev": 2.32, "below_conduction_edge_in_hse06_ev": 3.11}, {"from_charge": "0", "to_charge": "−1", "above_valence_edge_in_hse06_ev": 4.14, "below_conduction_edge_in_hse06_ev": 1.29}, {"from_charge": "−1", "to_charge": "0", "above_valence_edge_in_hse06_ev": 1.99, "below_conduction_edge_in_hse06_ev": 3.44}], "states_in_hse06": [{"charge": "+1", "unpaired_electrons": 1, "carriers": "on or beside the defect", "lowest_of_the_charges_tried_at_fermi_levels": "below 0.71 eV", "formation_energy_in_r2scan_ev": 0.37, "correction_included_in_hse06_ev": 0.08, "bonds_of_the_added_Ce": "O at 2.21, O at 2.24, O at 2.25, O at 2.30, O at 2.36, O at 2.38, O at 2.38, O at 2.54 Å", "atoms_with_most_spin": [{"atom": "O76", "spin": 0.55, "from_the_added_atom_angstrom": 2.2, "bonds": "Hf at 2.11, Hf at 2.18, Ce at 2.24 Å"}, {"atom": "O54", "spin": 0.39, "from_the_added_atom_angstrom": 2.4, "bonds": "Hf at 2.06, Hf at 2.11, Ce at 2.36 Å"}], "other_minima": [{"uncorrected_energy_over_this_in_hse06_ev": 0.31, "unpaired_electrons": 1}], "unpaired_electrons_tried_in_either_method": [1], "starts": {"HSE06": 3, "r²SCAN": 10}, "largest_force_ev_per_angstrom": 0.046, "relaxed_positions_of_atoms_that_moved_over_0.15_angstrom": {"Hf14": [5.25, 7.09, 9.22], "Hf31": [9.65, 2.57, 7.56], "O54": [4.43, 5.5, 8.19], "O67": [7.48, 2.51, 7.94], "O70": [2.67, 3.68, 7.23], "O85": [5.27, 4.32, 5.07], "O94": [8.0, 4.16, 0.09], "Ce108": [6.09, 4.18, 7.15]}}, {"charge": "0", "unpaired_electrons": 0, "lowest_of_the_charges_tried_at_fermi_levels": "above 0.71 eV and below 3.05 eV", "formation_energy_in_r2scan_ev": 0.41, "bonds_of_the_added_Ce": "O at 2.12, O at 2.20, O at 2.30, O at 2.31, O at 2.34, O at 2.40, O at 2.50, O at 2.60 Å", "unpaired_electrons_tried_in_either_method": [0], "starts": {"HSE06": 2, "r²SCAN": 8}, "largest_force_ev_per_angstrom": 0.035, "relaxed_positions_of_atoms_that_moved_over_0.15_angstrom": {"Hf31": [9.63, 2.56, 7.57], "O67": [7.49, 2.51, 7.96], "O85": [5.29, 4.34, 5.11], "Ce108": [6.05, 4.3, 7.28]}}, {"charge": "−1", "unpaired_electrons": 1, "carriers": "on or beside the defect", "lowest_of_the_charges_tried_at_fermi_levels": "above 3.05 eV", "formation_energy_in_r2scan_ev": 3.11, "correction_included_in_hse06_ev": 0.1, "bonds_of_the_added_Ce": "O at 2.27, O at 2.28, O at 2.36, O at 2.40, O at 2.48, O at 2.54, O at 2.54, O at 2.62 Å", "atoms_with_most_spin": [{"atom": "Ce108", "spin": 0.98}], "unpaired_electrons_tried_in_either_method": [1], "starts": {"HSE06": 1, "r²SCAN": 8}, "largest_force_ev_per_angstrom": 0.033, "relaxed_positions_of_atoms_that_moved_over_0.15_angstrom": {"Hf31": [9.71, 2.52, 7.53], "Hf35": [7.5, 0.84, 5.71], "O36": [5.98, 6.34, 6.37], "O38": [8.26, 10.48, 4.36], "O42": [8.48, 4.97, 6.35], "O48": [2.97, 3.95, 3.69], "O57": [3.47, 8.54, 7.95], "O58": [6.53, 10.79, 7.3], "O63": [8.97, 2.18, 5.68], "O67": [7.56, 2.21, 7.75], "O76": [6.55, 5.35, 9.15], "O85": [5.23, 4.35, 5.04], "O89": [4.92, 2.07, 6.66], "O90": [5.84, 8.47, 8.01], "O107": [9.76, 0.99, 8.83], "Ce108": [6.12, 4.23, 7.22]}}]}